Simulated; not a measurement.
{"formula": "Nd2Ti2O7", "space_group": "P2_1", "property": "relaxed structure and ground state", "method": {"name": "revPBE+D3", "program": "our DFT code", "in_general": "The crystal is relaxed with density functional theory in our DFT code, a plane-wave PAW code, using revPBE+D3, with spin. That is revPBE, a GGA functional, with the D3(BJ) correction for dispersion forces. DFT starts from a learned potential's guess (PET-MAD or PET-OMat) where that lies near the starting structure, and from the starting structure too where the guess goes far. A few collinear magnetic orders are tried wherever a moment survives, and the relaxation keeps the starting symmetry unless such an order lowers it. All this is at 0 K, for perfectly ordered crystals, without zero-point energy, spin–orbit coupling or a Hubbard U.", "caveats": ["Holding 4f in the core can leave false steps in formation energy against La and Lu, which keep it in the valence. We haven't measured them in revPBE+D3. A frozen 4f shell overstates the lanthanides' contraction. In our r²SCAN tests against measured cells, insulators' volumes were typically 2% too large with Pr or Nd and 1 to 2% too small with Dy to Tm, against 0.5% too large with Y, La or Lu.", "Our PAW files hold the 4f electrons of Nd in the core, as those of a trivalent ion, so its 4f moments and levels are left out unless a method treats that shell by name."]}, "notes": ["Nd is calculated as trivalent, with its 4f electrons held in the core, so their moment and levels are left out. Its PAW file is pslibrary's, regenerated by Quantum ESPRESSO 7.5's atomic code with an added f projector that was set by agreement with VASP.", "Holding 4f in the core can leave false steps in formation energy against La and Lu, which keep it in the valence. We haven't measured them in revPBE+D3. A frozen 4f shell overstates the lanthanides' contraction. In our r²SCAN tests against measured cells, insulators' volumes were typically 2% too large with Pr or Nd and 1 to 2% too small with Dy to Tm, against 0.5% too large with Y, La or Lu."], "values": {"volume_Å3_per_atom": 12.41, "density_g_per_cm3": 6.03, "formation_energy_eV_per_atom": -3.237, "band_gap_eV": 2.99, "least_direct_gap_eV": 2.99, "magnetic_order_without_4f_moments": "none"}, "structure": {"cell": {"a": 7.671, "b": 5.49, "c": 13.115, "beta": 98.51}, "sites": [["Nd", "2a", 0.1449, 0, 0.0717], ["Nd", "2a", 0.2297, 0.6006, 0.4119], ["Nd", "2a", 0.2818, 0.1126, 0.6222], ["Nd", "2a", 0.3511, 0.572, 0.8825], ["Ti", "2a", 0.0316, 0.5958, 0.6206], ["Ti", "2a", 0.0723, 0.0701, 0.8208], ["Ti", "2a", 0.4143, 0.5621, 0.1737], ["Ti", "2a", 0.4714, 0.0976, 0.3768], ["O", "2a", 0.021, 0.9153, 0.6828], ["O", "2a", 0.0446, 0.3372, 0.5203], ["O", "2a", 0.0765, 0.8012, 0.9059], ["O", "2a", 0.1186, 0.4035, 0.7293], ["O", "2a", 0.132, 0.2873, 0.9294], ["O", "2a", 0.1741, 0.6659, 0.1949], ["O", "2a", 0.2222, 0.0423, 0.3886], ["O", "2a", 0.273, 0.6899, 0.5925], ["O", "2a", 0.3274, 0.0024, 0.8065], ["O", "2a", 0.3715, 0.2782, 0.1119], ["O", "2a", 0.4101, 0.7704, 0.0572], ["O", "2a", 0.4311, 0.4189, 0.3188], ["O", "2a", 0.4662, 0.3383, 0.522], ["O", "2a", 0.4962, 0.4066, 0.7321]], "relaxed_in": "revPBE+D3", "starting_structure": "a measured one from the Crystallography Open Database", "before_relaxation": {"space_group": "P2_1", "cell": {"a": 7.675, "b": 5.464, "c": 13.002, "beta": 98.52}, "sites": [["Nd", "2a", 0.1452, 0, 0.075], ["Nd", "2a", 0.2282, 0.5898, 0.4069], ["Nd", "2a", 0.2805, 0.0981, 0.6186], ["Nd", "2a", 0.3513, 0.5608, 0.887], ["Ti", "2a", 0.0334, 0.5855, 0.6184], ["Ti", "2a", 0.0757, 0.0625, 0.8209], ["Ti", "2a", 0.4148, 0.5558, 0.1749], ["Ti", "2a", 0.4702, 0.0869, 0.3793], ["O", "2a", 0.0253, 0.9017, 0.6845], ["O", "2a", 0.0409, 0.3184, 0.5204], ["O", "2a", 0.0774, 0.7931, 0.906], ["O", "2a", 0.1133, 0.3896, 0.7285], ["O", "2a", 0.1269, 0.2816, 0.9298], ["O", "2a", 0.1746, 0.6526, 0.1954], ["O", "2a", 0.2248, 0.0368, 0.3923], ["O", "2a", 0.2725, 0.6719, 0.5911], ["O", "2a", 0.326, 0.0028, 0.8067], ["O", "2a", 0.3756, 0.2769, 0.1078], ["O", "2a", 0.4073, 0.7676, 0.0586], ["O", "2a", 0.4338, 0.4062, 0.3188], ["O", "2a", 0.4694, 0.3203, 0.519], ["O", "2a", 0.4999, 0.3955, 0.7305]]}}, "measured": ["Measured at 293 K: a = 7.675 Å, b = 5.464 Å, c = 13.002 Å and β = 98.52° (Ishizawa et al., Acta Crystallographica E, 2013; COD 2237725). The relaxed volume is 1.3% larger. In the measured cell, the relaxed fractional coordinates put every atom within 0.08 Å of its measured place."], "notes_on_the_results": {"notes": ["Relaxed Nd₂Ti₂O₇: space group P2_1, 44 atoms in the primitive cell, 12.41 Å³ per atom, 6.03 g/cm³", "Neighbours: Nd1 has 7 O (1 at 2.31, 4 at 2.42 and 2 at 2.43 Å). Nd2 has 9 O at 2.33 to 2.84 Å [1 more O at 3.08 Å]. Nd3 has 9 O (8 at 2.35 to 2.59 and 1 at 3.05 Å) [3 more O at 3.19 to 3.27 Å]. Nd4 has 8 O at 2.40 to 2.65 Å [1 more O at 3.28 Å]. Ti1, Ti3 and Ti4 have 6 O (5 at 1.77 to 2.04 and 1 at 2.28 to 2.32 Å) [TiO₆ octahedron, uneven bonds, angles 77 to 104°]. Ti2 has 6 O at 1.85 to 2.25 Å [TiO₆ octahedron, uneven bonds, angles 81 to 102°]. O1, O8, O9 and O12 have 2 Ti at 1.93 to 2.04 Å (135 to 156° apart) and 2 Nd at 2.33 to 2.56 Å. O2 and O13 have 2 Ti (1 at 1.95 to 1.96 and 1 at 2.28 to 2.32 Å) and 3 Nd at 2.41 to 2.73 Å. O3, O5 and O11 have 1 Ti at 1.85 to 1.90 Å and 3 Nd at 2.42 to 2.52 Å. O4 and O14 have 2 Ti (1 at 1.82 and 1 at 2.25 to 2.31 Å) (145 to 146° apart) and 2 Nd at 2.57 to 2.65 Å. O6 has 2 Ti at 1.94 and 1.99 Å (145° apart) and 2 Nd at 2.43 and 2.84 Å. O7 has 2 Ti at 1.96 Å (161° apart) and 3 Nd (1 at 2.44, 1 at 3.05 and 1 at 3.08 Å). O10 has 1 Ti at 1.77 Å and 2 Nd at 2.31 and 2.40 Å. The shortest Nd–Ti distance is 3.27 Å, Ti–Ti 3.67 Å and Nd–Nd 3.82 Å.", "Formation energy: −3.237 eV per atom, from double hcp Nd (space group P6_3/mmc), ω-Ti (space group P6/mmm; revPBE+D3 puts this form 19 meV per atom lower than hcp Ti) and O₂ molecules.", "Magnetism: no moments survive from a start with parallel spins. Nd's 4f moment is left out, since its 4f electrons are held in the core.", "Band gap (revPBE+D3): 2.99 eV, direct, at Γ."]}, "run_times": {"this_calculation": ["The learned potential PET-OMat, first guess at the structure, which DFT may not use (44 atoms): 14 s on 4 vCPUs (AMD EPYC).", "Our DFT code, revPBE+D3 single point, 2 runs (44 atoms): 21 s (80 k-points) and 59 s (18 k-points, spin-polarised) on 16 vCPUs.", "Our DFT code, revPBE+D3 relaxation (44 atoms, 18 k-points, 13 steps): 2.0 min on 16 vCPUs (AMD EPYC).", "Our DFT code, revPBE+D3 single point with band energies (44 atoms, 18 k-points, bands at 71 k-points): 97 s on 16 vCPUs (Intel Xeon).", "Our DFT code, revPBE+D3 single point with band energies (44 atoms, 18 k-points, bands at 7 k-points): 68 s on 4 vCPUs (AMD EPYC).", "s-dftd3, D3 dispersion energies at several volumes (44 atoms): 1 s on 4 vCPUs (AMD EPYC).", "Together these used 84 vCPU-minutes."]}}